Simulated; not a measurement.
{"formula": "ScCu5Al2", "space_group": "P4/mmm", "property": "electric field gradients and quadrupole couplings", "method": {"name": "r²SCAN", "program": "dft", "known_error": "In our tests on 74 crystals, 83 quadrupole couplings of various elements lay typically 10% from the measured ones, and within 25% four times in five, though small ones can be far off."}, "notes": ["The gradients are for atoms at rest. Vzz is the tensor's principal value of largest size. A coupling is the size of eQVzz/h, for the isotope's tabulated quadrupole moment Q (Stone, IAEA, INDC(NDS)-0833, 2021). A site's number counts its element's sites in the structure's order."], "caution": "Some of these results are doubtful; see the notes after them.", "structure": {"cell": {"a": 4.238, "c": 6.016}, "sites": [["Sc", "1a", 0, 0, 0], ["Cu", "1d", 0.5, 0.5, 0.5], ["Cu", "4i", 0, 0.5, 0.2684], ["Al", "1b", 0, 0, 0.5], ["Al", "1c", 0.5, 0.5, 0]], "relaxed_in": "r²SCAN", "starting_structure": "a calculated one from the Open Quantum Materials Database"}, "values": {"sites": {"Sc": {"Vzz_1e21_V_per_m2": -1.29, "asymmetry": 0.0, "isotope": "45Sc", "quadrupole_coupling_size_MHz": 6.88, "highest_NQR_line_MHz": 1.47}, "Cu1": {"Vzz_1e21_V_per_m2": 1.48, "asymmetry": 0.0, "Vzz_axis": "along c", "isotope": "63Cu", "quadrupole_coupling_size_MHz": 7.87, "highest_NQR_line_MHz": 3.93}, "Cu2": {"Vzz_1e21_V_per_m2": 0.62, "asymmetry": 0.27, "Vzz_axis": "at right angles to c", "isotope": "63Cu", "quadrupole_coupling_size_MHz": 3.29, "highest_NQR_line_MHz": 1.67}, "Al1": {"Vzz_1e21_V_per_m2": -2.44, "asymmetry": 0.0, "isotope": "27Al", "quadrupole_coupling_size_MHz": 8.64, "highest_NQR_line_MHz": 2.59}, "Al2": {"Vzz_1e21_V_per_m2": 1.78, "asymmetry": 0.0, "isotope": "27Al", "quadrupole_coupling_size_MHz": 6.3, "highest_NQR_line_MHz": 1.89}}}, "ground_state": {"method": "r²SCAN", "program": "dft", "energy_above_hull_meV_per_atom": 94, "magnetic_order": "none"}, "notes_on_the_results": {"notes": ["By Löwdin's projections, Cu1's d orbitals hold 9.77 electrons, and dxy + dx²−y² − (dxz + dyz)/2 − dz² is 0.00, with z along the axis of Vzz; Cu2's d orbitals hold 9.73 electrons, and dxy + dx²−y² − (dxz + dyz)/2 − dz² is +0.01, with z along the axis of Vzz. These counts move charge from anions to cations, so they compare only between sites with like neighbours, and to about 0.03 electron. A positive imbalance makes Vzz more positive, but uneven p orbitals, which aren't counted, often outweigh it.", "At Sc, Al1 and Al2, a coarser mesh of k-points may change the gradient by up to a quarter, or by 0.04 × 10²¹ V/m² where it is small."]}, "run_times": {"this_property": ["r²SCAN single point with electric field gradients (8 atoms, 3,528 k-points): 9 s on 16 vCPUs (AMD EPYC).", "r²SCAN single point with electric field gradients (8 atoms, 1,694 k-points): 42 s on 4 vCPUs (Intel Xeon).", "r²SCAN single point (8 atoms, 810 k-points): 39 s on 4 vCPUs (Intel Xeon).", "Together these used 7.8 vCPU-minutes."]}}